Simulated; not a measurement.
{"material": "amorphous Ge₀.₉La₀.₁O₁.₄₂N₀.₃₅ on GaN", "family": "amorphous insulators on GaN and silicon carbide", "design": {"channel": "GaN", "host": "Ge", "guest": "La", "share": 0.1, "nitrogen": 0.2}, "what": "one cell of amorphous Ge₀.₉La₀.₁O₁.₄₂N₀.₃₅", "formula": "La4Ge36N14O57", "method": "Quenched from the melt with the learned potential PET-MAD, which also gave the vibrations, and relaxed with its cell in r²SCAN (our DFT code). The gap with vibrations is from one snapshot, so its difference from the gap at rest is noisy. A gap is at Γ. It passes over one filled level for every 20 anions, and up to as many empty ones that are spread over fewer than ten atoms. The optical permittivity is from r²SCAN in VASP.", "check_against_measurements": {"summary": "Barriers for holes were compared with 18 photoemission values from three groups, mostly of simple oxides on GaN. A change of insulator within one group's values was 0.63 eV off, against 1.03 eV for predicting no change, but among the metal oxides alone it was hardly better than predicting no change. Barriers for electrons failed the same check (1.6 eV off, no better than no change), and oxynitrides, the interface's own dipole and the other properties are unchecked.", "properties": {"barrier for holes": {"bar": "missed, with an error in a change of 0.63 eV, where 0.5 was allowed and predicting no change gives 1.03", "least_change_taken_as_resolved": "0.65 eV"}}, "failed": {"barrier for electrons": "an error in a change of 1.63 eV, against a bar of 0.50 and 1.60 for predicting no change"}}, "known_limit": "Against 12 measured cases on GaN and SiC, ten of this method's conduction edges were within about 0.8 eV, as often high as low. MgO's was about 3 eV too low, and that of an oxide of Al and Ti 1.5 eV too high. So a change in the barrier for electrons between insulators was no better than predicting none.", "caveats": ["By our own rule, a cell is partly crystallised if its cations' strongest Bragg peak is over half a perfect crystal's. Glassy ones have 0.15 to 0.4 of it, and some lie between.", "The hybrid's gaps of these glasses can miss those of real films by about 2 eV either way. Silica's is 9.9 eV against a measured 8.9 (Afanas'ev and Stesmans, 2000), and MgO's barriers on GaN are 2.3 eV for holes and 0.1 for electrons, against a measured 1.2 and 2.8 (Supardan and colleagues, 2019)."], "quench_ps": 15.0, "partly_crystallised": false, "density_g_cm3": 4.309, "optical_permittivity_zz": 3.264, "gap_ev": {"r2scan": 2.899, "hse06": 3.908, "dielectric_dependent_pbe0": 5.176, "dielectric_dependent_pbe0_with_vibrations": 4.781}, "cations": {"Ge": {"anions_around": 4.028, "median_bond_angstrom": 1.774}, "La": {"anions_around": 7.5, "median_bond_angstrom": 2.579}}, "largest_force_left_ev_angstrom": 0.042, "structure_from_learned_potential": {"lattice_angstrom": [[11.814, 0.0, 0.0], [0.0, 11.814, 0.0], [0.0, 0.0, 11.814]], "sites_fractional": [["O", 0.1594, 0.4893, 0.9521], ["Ge", 0.7037, 0.533, 0.702], ["O", 0.1907, 0.3778, 0.2032], ["N", 0.0919, 0.0957, 0.5189], ["Ge", 0.943, 0.7162, 0.3304], ["O", 0.5193, 0.1642, 0.2947], ["Ge", 0.2339, 0.4704, 0.5828], ["O", 0.6088, 0.1991, 0.0858], ["O", 0.5124, 0.9983, 0.1298], ["Ge", 0.9667, 0.158, 0.5797], ["O", 0.2931, 0.6069, 0.5371], ["La", 0.4663, 0.0718, 0.9627], ["O", 0.1479, 0.4076, 0.4776], ["Ge", 0.2522, 0.2758, 0.1181], ["O", 0.4829, 0.2397, 0.7801], ["O", 0.5204, 0.6506, 0.9515], ["O", 0.1344, 0.725, 0.6716], ["Ge", 0.0552, 0.4775, 0.205], ["Ge", 0.6604, 0.5292, 0.2501], ["O", 0.7943, 0.2494, 0.806], ["O", 0.6607, 0.1164, 0.6611], ["Ge", 0.6077, 0.0881, 0.1951], ["Ge", 0.0475, 0.919, 0.8355], ["O", 0.7325, 0.0315, 0.2423], ["Ge", 0.9668, 0.9523, 0.1872], ["O", 0.1443, 0.5952, 0.1778], ["N", 0.012, 0.8351, 0.2733], ["O", 0.8036, 0.7306, 0.3887], ["Ge", 0.0101, 0.728, 0.5944], ["Ge", 0.8222, 0.1079, 0.3479], ["O", 0.9373, 0.422, 0.855], ["O", 0.5939, 0.8143, 0.4784], ["La", 0.9291, 0.4589, 0.4588], ["N", 0.7434, 0.6253, 0.8215], ["O", 0.3407, 0.9998, 0.3607], ["Ge", 0.6417, 0.7634, 0.6097], ["O", 0.9719, 0.8729, 0.5623], ["Ge", 0.1431, 0.0736, 0.0118], ["N", 0.8826, 0.0639, 0.671], ["Ge", 0.4382, 0.8605, 0.7517], ["O", 0.974, 0.6393, 0.9261], ["Ge", 0.8392, 0.9497, 0.5777], ["Ge", 0.536, 0.3274, 0.1096], ["N", 0.1867, 0.8464, 0.481], ["O", 0.7344, 0.2256, 0.314], ["O", 0.5851, 0.455, 0.7392], ["N", 0.6943, 0.8057, 0.9785], ["Ge", 0.1204, 0.9553, 0.5637], ["Ge", 0.289, 0.6274, 0.163], ["O", 0.3384, 0.2548, 0.396], ["O", 0.9145, 0.6581, 0.6804], ["O", 0.1376, 0.8423, 0.9245], ["O", 0.6768, 0.621, 0.5847], ["Ge", 0.3766, 0.1292, 0.3149], ["O", 0.3868, 0.8615, 0.891], ["O", 0.2824, 0.0458, 0.9831], ["O", 0.3254, 0.6955, 0.2852], ["N", 0.3751, 0.4537, 0.8538], ["O", 0.6478, 0.8204, 0.2277], ["O", 0.9488, 0.5759, 0.2807], ["N", 0.7223, 0.5942, 0.1296], ["O", 0.2838, 0.7555, 0.078], ["O", 0.8701, 0.9218, 0.0789], ["Ge", 0.7672, 0.1074, 0.7701], ["O", 0.9483, 0.0809, 0.2683], ["O", 0.5871, 0.6235, 0.3398], ["Ge", 0.4564, 0.5176, 0.9674], ["Ge", 0.5174, 0.129, 0.6832], ["Ge", 0.8857, 0.3455, 0.7459], ["N", 0.906, 0.8506, 0.8422], ["O", 0.7955, 0.9946, 0.4459], ["O", 0.7414, 0.4533, 0.3624], ["O", 0.0003, 0.3747, 0.3025], ["O", 0.0363, 0.0489, 0.9101], ["O", 0.4667, 0.0091, 0.7553], ["Ge", 0.0121, 0.4985, 0.9537], ["Ge", 0.885, 0.6959, 0.823], ["Ge", 0.2682, 0.7781, 0.9335], ["La", 0.2313, 0.8641, 0.2758], ["O", 0.1039, 0.9928, 0.1336], ["N", 0.5705, 0.3996, 0.2393], ["O", 0.3561, 0.8278, 0.6382], ["O", 0.5709, 0.3262, 0.4831], ["N", 0.7173, 0.0293, 0.8874], ["N", 0.3713, 0.3854, 0.6085], ["O", 0.3759, 0.5286, 0.0935], ["O", 0.2647, 0.1598, 0.2169], ["O", 0.4415, 0.147, 0.5603], ["O", 0.5637, 0.4193, 0.998], ["Ge", 0.6903, 0.7361, 0.1133], ["Ge", 0.4524, 0.3862, 0.7413], ["Ge", 0.8019, 0.9184, 0.9438], ["Ge", 0.628, 0.7141, 0.8715], ["N", 0.5628, 0.7737, 0.7428], ["O", 0.9005, 0.2095, 0.4524], ["O", 0.9829, 0.2918, 0.6475], ["O", 0.7566, 0.8504, 0.6442], ["N", 0.1552, 0.4802, 0.7088], ["O", 0.3947, 0.2763, 0.0708], ["Ge", 0.251, 0.7433, 0.5743], ["Ge", 0.429, 0.2874, 0.5089], ["O", 0.2861, 0.6622, 0.8465], ["O", 0.1269, 0.9531, 0.7147], ["Ge", 0.6465, 0.3324, 0.357], ["La", 0.1235, 0.2394, 0.3639], ["Ge", 0.2348, 0.5197, 0.8263], ["Ge", 0.6583, 0.751, 0.3599], ["O", 0.1442, 0.2233, 0.0309], ["O", 0.9739, 0.4474, 0.0848], ["O", 0.0038, 0.6582, 0.465], ["O", 0.8095, 0.4387, 0.6531]]}, "structure_after_r2scan": {"lattice_angstrom": [[11.657, -0.152, -0.063], [-0.152, 11.793, 0.034], [-0.063, 0.034, 11.997]], "sites_fractional": [["O", 0.1587, 0.4854, 0.9486], ["Ge", 0.7057, 0.5351, 0.7042], ["O", 0.1895, 0.3794, 0.2012], ["N", 0.0982, 0.099, 0.5232], ["Ge", 0.9381, 0.7148, 0.3323], ["O", 0.5219, 0.164, 0.2906], ["Ge", 0.234, 0.4695, 0.582], ["O", 0.6136, 0.2028, 0.0869], ["O", 0.516, 0.9985, 0.1232], ["Ge", 0.9727, 0.1604, 0.5823], ["O", 0.2899, 0.6084, 0.5339], ["La", 0.4687, 0.0748, 0.9595], ["O", 0.1468, 0.405, 0.4775], ["Ge", 0.2523, 0.2793, 0.1185], ["O", 0.4836, 0.2388, 0.7768], ["O", 0.5172, 0.6497, 0.9503], ["O", 0.1333, 0.7232, 0.6698], ["Ge", 0.0509, 0.4777, 0.2046], ["Ge", 0.6613, 0.5321, 0.2548], ["O", 0.7944, 0.2478, 0.8017], ["O", 0.6604, 0.1125, 0.6601], ["Ge", 0.6097, 0.0895, 0.1923], ["Ge", 0.0497, 0.9203, 0.8346], ["O", 0.7338, 0.0345, 0.2445], ["Ge", 0.9664, 0.9523, 0.19], ["O", 0.143, 0.5956, 0.1744], ["N", 0.0101, 0.8328, 0.2723], ["O", 0.7986, 0.7335, 0.3879], ["Ge", 0.0056, 0.7294, 0.5954], ["Ge", 0.825, 0.1095, 0.3497], ["O", 0.9334, 0.4239, 0.8553], ["O", 0.5886, 0.8113, 0.4795], ["La", 0.9328, 0.4523, 0.4595], ["N", 0.7431, 0.6256, 0.8245], ["O", 0.3391, 0.9995, 0.3552], ["Ge", 0.6372, 0.7627, 0.6106], ["O", 0.9718, 0.8747, 0.5618], ["Ge", 0.1444, 0.0733, 0.0135], ["N", 0.8855, 0.0641, 0.6702], ["Ge", 0.4387, 0.8593, 0.754], ["O", 0.9785, 0.6403, 0.9264], ["Ge", 0.8394, 0.9514, 0.5765], ["Ge", 0.5397, 0.3294, 0.1094], ["N", 0.1878, 0.8486, 0.4829], ["O", 0.74, 0.2288, 0.3182], ["O", 0.5865, 0.4539, 0.7431], ["N", 0.6941, 0.805, 0.9804], ["Ge", 0.1242, 0.9572, 0.5657], ["Ge", 0.2907, 0.6242, 0.1571], ["O", 0.341, 0.254, 0.3945], ["O", 0.9116, 0.6621, 0.6858], ["O", 0.1389, 0.8418, 0.9223], ["O", 0.6728, 0.6212, 0.5887], ["Ge", 0.3768, 0.1307, 0.3124], ["O", 0.3882, 0.8605, 0.8909], ["O", 0.2842, 0.0458, 0.9853], ["O", 0.3322, 0.6917, 0.2775], ["N", 0.3735, 0.4502, 0.8512], ["O", 0.6376, 0.821, 0.2302], ["O", 0.9503, 0.5744, 0.2849], ["N", 0.725, 0.6018, 0.138], ["O", 0.2852, 0.7513, 0.0733], ["O", 0.8654, 0.9237, 0.0833], ["Ge", 0.7697, 0.1045, 0.7677], ["O", 0.9528, 0.0801, 0.2728], ["O", 0.5816, 0.6197, 0.3426], ["Ge", 0.4553, 0.5138, 0.9653], ["Ge", 0.5163, 0.1283, 0.682], ["Ge", 0.8861, 0.3477, 0.7442], ["N", 0.9056, 0.8519, 0.8463], ["O", 0.7949, 0.9966, 0.4466], ["O", 0.7424, 0.4557, 0.3654], ["O", 0.9987, 0.3726, 0.3003], ["O", 0.0392, 0.0487, 0.9089], ["O", 0.4643, 0.0094, 0.7563], ["Ge", 0.0106, 0.4988, 0.955], ["Ge", 0.886, 0.6978, 0.8271], ["Ge", 0.2677, 0.7743, 0.9313], ["La", 0.2317, 0.8541, 0.2786], ["O", 0.1039, 0.9921, 0.1334], ["N", 0.5734, 0.399, 0.2383], ["O", 0.3589, 0.8273, 0.6381], ["O", 0.573, 0.3239, 0.4807], ["N", 0.7197, 0.0294, 0.8863], ["N", 0.3722, 0.3857, 0.6068], ["O", 0.3741, 0.5243, 0.0887], ["O", 0.2636, 0.1635, 0.2169], ["O", 0.4381, 0.147, 0.5612], ["O", 0.5668, 0.4214, 0.9981], ["Ge", 0.6864, 0.7413, 0.117], ["Ge", 0.451, 0.3849, 0.7405], ["Ge", 0.8026, 0.9199, 0.9458], ["Ge", 0.628, 0.7134, 0.873], ["N", 0.563, 0.7734, 0.7448], ["O", 0.9088, 0.2096, 0.4529], ["O", 0.982, 0.2965, 0.6459], ["O", 0.7553, 0.8513, 0.6427], ["N", 0.1537, 0.4766, 0.7052], ["O", 0.3958, 0.2781, 0.0712], ["Ge", 0.2499, 0.7435, 0.5745], ["Ge", 0.4287, 0.2876, 0.5095], ["O", 0.2845, 0.6602, 0.8439], ["O", 0.1296, 0.9534, 0.7152], ["Ge", 0.6469, 0.3314, 0.3556], ["La", 0.1224, 0.2366, 0.3603], ["Ge", 0.2326, 0.5162, 0.8233], ["Ge", 0.651, 0.7508, 0.361], ["O", 0.1444, 0.2228, 0.0311], ["O", 0.9692, 0.4486, 0.084], ["O", 0.9952, 0.6585, 0.4688], ["O", 0.8103, 0.4422, 0.6538]]}, "run_times": ["r²SCAN and HSE06 on the channel's crystal in our DFT code (4 atoms): 11 s on 16 vCPUs (Intel Xeon).", "melt, quench and vibrations of the glass with PET-MAD, 6 runs (111 atoms): 2,369 to 2,764 s each on 4 vCPUs (AMD EPYC).", "r²SCAN relaxation of the glass in our DFT code, 6 runs (111 atoms): 261 to 869 s each on 16 vCPUs (AMD EPYC, Intel Xeon).", "levels of the glass in our DFT code, once with HSE06 and twice with dielectric-dependent PBE0, 6 runs (111 atoms): 520 to 758 s each on 16 vCPUs (AMD EPYC, Intel Xeon).", "melt and quench of the insulator on the channel with PET-MAD, 10 runs (290 atoms): 1,099 to 2,039 s each on 16 vCPUs (AMD EPYC).", "r²SCAN relaxation of the stack in our DFT code, 10 runs (380 atoms): 411 to 968 s each on 16 vCPUs (AMD EPYC, Intel Xeon)."]}